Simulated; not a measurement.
{"title": "On ZnF₂(110), one Zn atom takes 2 OCH₃ in exchange for the surface's halide", "sort": "ligand exchange", "process": "A model of a step in thermal atomic layer etching. Materials and reagents are varied systematically, so this pair needn't be a known or workable etch.", "surface": "ZnF₂(110). The reacting atom is one of the top Zn atoms, chosen for its low coordination. It starts with 5 F as neighbours, of which no F is terminal.", "notation": "Each energy is that of its equation's right side less the left, so it's negative where energy is released. What isn't in square brackets is a gas.", "series": [{"series": "On fluorides and fluorinated surfaces, a metal atom takes 2 OCH₃ in exchange for the surface's halide", "what_changes": "the surface", "here": "ZnF₂(110)"}, {"series": "On the (110) face of a rutile difluoride, a metal atom takes 2 OCH₃ in exchange for the surface's halide", "what_changes": "the compound", "here": "ZnF₂"}, {"series": "On ZnF₂(110), one Zn atom takes 2 of an anionic ligand in exchange for the surface's halide", "what_changes": "the ligand", "here": "OCH₃"}, {"series": "On ZnF₂(110), one Zn atom takes one OCH₃ after another", "what_changes": "their number", "here": 2}, {"series": "On fluorides and fluorinated surfaces, a metal atom takes as many OCH₃ as its valence", "what_changes": "the surface", "here": "ZnF₂(110)"}], "method": {"slab": "The slab was cut from the crystal, at r²SCAN+rVV10's lattice, as a stoichiometric and nonpolar one whose ending the learned potential PET-MAD chose. Both its sides were relaxed in r²SCAN+rVV10 before its lowest atoms were held. For this record DFT relaxed all but the 40 held atoms of the slab's 144 (Zn₄₈F₉₆), in a periodic cell of 13.24 by 14.13 Å at 62° (1.65 nm²) that is 30 Å high.", "dft": "Plane-wave PAW DFT in our DFT code, with a cutoff of 570 eV (around which the plane waves fade out), the Γ point alone, Gaussian smearing of 0.02 eV and a dipole correction. Each gas is one molecule in a box, at the same cutoff. Structures were converged on r²SCAN+rVV10's own forces, to 0.03 eV/Å unless a doubt says otherwise, by our optimiser, in which a learned potential only chooses the next point. Each energy is then a single point with a search for lower electronic states, magnetic ones included. The values in HSE06-D3(BJ), rev-vdW-DF2, RPBE and ωB97M-V are such single points on r²SCAN+rVV10's structures, and not those methods' own minima or saddles. RPBE has no dispersion term, so can put a state that dispersion binds, as it does a large adsorbed molecule, far too high.", "search": "Each changed surface was searched with the potential PET-MAD-S 1.6, learned from r²SCAN without spin, with D3(BJ) added, in 144 to 624 relaxations from random starts, short hot dynamics, ligands placed anew and hops of anions. Only forms in which every ligand is whole and bonded to the reacting atom, and no other metal atom has moved by over 1.6 Å, were counted. Those counts include a deeper search, from new starts and with more moves of anions, for the surface with 2 OCH₃ on its Zn atom and 2 F fewer and the surface without its Zn atom and 2 F. The vacancy was also searched without the limit on moves. Molecules' shapes and spins were searched with the learned potential OrbMol-v2. DFT relaxed the lowest one or few of each, and its own lowest is given. A lower form may exist.", "crystal": "The bulk crystal is ZnF₂ in the space group P4_2/mnm, relaxed in r²SCAN+rVV10, with a 5×5×7 mesh of k-points."}, "known_errors": ["This sort missed our check against the temperatures at which chlorosilanes and TiCl₄ begin to etch fluoride powders, which tests only an order. Over 17 cases, the energy of an atom's whole removal from one flat face in r²SCAN+rVV10 put 28 of 38 like pairs (74%) in the measured order, where the mark was 75% and chance gives 50%. Those cases rest on seven slabs, and no other ligand or sort of surface was tested.", "A search with twice the effort and another seed led DFT to a form of one of the changed surfaces over 0.1 eV lower in 11 of 46 repeated cases (by up to 1.33 eV). Those repeats were made without any deeper search. On halides, slabs with 1.5 to 2.1 times the atoms changed 12 cases' energies by 0.076 eV on average (2.1% of their mean size), and by at most 0.22. VASP, on the same structures and where it found the same total moments, changed 26 cases' energies by 0.035 eV on average (1.3% of their mean size), and by at most 0.18. A finer k-mesh changed 24 cases' energies by 0.007 eV on average (0.2% of their mean size), and by at most 0.08.", "With two or more ligands on the atom, one search alone can miss a far lower form. ", "Molecules and crystals passed our check of the changes between like cases, against measured or tabulated enthalpies, which include the vibrations that these energies lack. r²SCAN+rVV10's mean errors, with their shares of the enthalpies' mean size, were 0.17 eV (5%) for 19 sublimations of halides, 0.10 eV (9%) for 13 gaseous dimers and adducts, 0.31 eV (33%) for 9 gas reactions that each exchange two to four F for Cl (half of it from InF₃ alone) and 0.33 eV (35%) for 4 reactions that form gaseous acetylacetonates. In the first two groups its values mostly lie above the enthalpies. On r²SCAN+rVV10's structures the four shares were 4, 8, 50 and 52% in HSE06-D3(BJ); 11, 10, 39 and 46% in rev-vdW-DF2; 43, 42, 41 and 53% in RPBE; 4, 5, 35 and 24% in ωB97M-V.", "Energies are electronic ones, extrapolated to no smearing, with no zero-point, thermal or entropy terms and no spin–orbit coupling. They hold for this slab and coverage, and the slab's size wasn't varied for this case.", "These are differences between minima. No barrier was calculated, nor any decomposition of the ligands, and each gas is the one written molecule, though some would condense or form larger ones."], "values": [{"quantity": "energy to take up the last ligand from its acid", "definition": "[the surface with 1 OCH₃ on its Zn atom and 1 F fewer] + CH₃OH → [the surface with 2 OCH₃ on its Zn atom and 2 F fewer] + HF", "eV": {"r²SCAN+rVV10": 0.15, "HSE06-D3(BJ)": 0.18, "rev-vdW-DF2": 0.09, "RPBE": 0.48, "ωB97M-V": 0.13}, "agreement": "The 4 methods with dispersion agree on the sign, and span 0.09 eV, or 60% of r²SCAN+rVV10's value. RPBE, without dispersion, has the same sign as r²SCAN+rVV10."}, {"quantity": "energy for the atom to leave with its ligands", "definition": "[the surface with 2 OCH₃ on its Zn atom and 2 F fewer] → [the surface without its Zn atom and 2 F] + Zn(OCH₃)₂", "eV": {"r²SCAN+rVV10": 4.62, "HSE06-D3(BJ)": 4.14, "rev-vdW-DF2": 3.79, "RPBE": 1.89, "ωB97M-V": 4.55}, "agreement": "The 4 methods with dispersion agree on the sign, and span 0.83 eV, or 18% of r²SCAN+rVV10's value. RPBE, without dispersion, has the same sign as r²SCAN+rVV10."}, {"quantity": "energy for the atom to leave as its plain halide", "definition": "[the starting surface] → [the surface without its Zn atom and 2 F] + ZnF₂", "eV": {"r²SCAN+rVV10": 4.03, "HSE06-D3(BJ)": 3.59, "rev-vdW-DF2": 3.09, "RPBE": 1.83, "ωB97M-V": 3.85}, "agreement": "The 4 methods with dispersion agree on the sign, and span 0.94 eV, or 23% of r²SCAN+rVV10's value. RPBE, without dispersion, has the same sign as r²SCAN+rVV10."}, {"quantity": "energy of the whole removal from this site", "definition": "[the starting surface] + 2 CH₃OH → [the surface without its Zn atom and 2 F] + Zn(OCH₃)₂ + 2 HF", "eV": {"r²SCAN+rVV10": 4.8, "HSE06-D3(BJ)": 4.36, "rev-vdW-DF2": 3.81, "RPBE": 2.66, "ωB97M-V": 4.67}, "agreement": "The 4 methods with dispersion agree on the sign, and span 0.99 eV, or 21% of r²SCAN+rVV10's value. RPBE, without dispersion, has the same sign as r²SCAN+rVV10."}, {"quantity": "energy of the vacancy's healing", "definition": "[the surface without its Zn atom and 2 F] → [the surface without its Zn atom and 2 F, with its other metal atoms free to change sites]", "eV": {"HSE06-D3(BJ)": -0.65, "rev-vdW-DF2": -0.64, "RPBE": -0.57, "ωB97M-V": -0.68}}, {"quantity": "energy of the whole removal from the bulk crystal", "definition": "[one Zn atom's share of the bulk crystal] + 2 CH₃OH → Zn(OCH₃)₂ + 2 HF", "eV": {"r²SCAN+rVV10": 3.63, "HSE06-D3(BJ)": 3.35, "rev-vdW-DF2": 2.88, "RPBE": 2.1, "ωB97M-V": 3.55}, "agreement": "The 4 methods with dispersion agree on the sign, and span 0.75 eV, or 21% of r²SCAN+rVV10's value. RPBE, without dispersion, has the same sign as r²SCAN+rVV10."}, {"quantity": "energy to take up the last ligand from another reagent", "definition": "[the surface with 1 OCH₃ on its Zn atom and 1 F fewer] + Si(CH₃)₃(OCH₃) → [the surface with 2 OCH₃ on its Zn atom and 2 F fewer] + SiF(CH₃)₃", "eV": {"r²SCAN+rVV10": -0.39, "HSE06-D3(BJ)": -0.33, "rev-vdW-DF2": -0.42, "RPBE": -0.13, "ωB97M-V": -0.39}, "agreement": "The 4 methods with dispersion agree on the sign, and span 0.09 eV, or 23% of r²SCAN+rVV10's value. RPBE, without dispersion, has the same sign as r²SCAN+rVV10."}, {"quantity": "energy of the whole removal from this site by that reagent", "definition": "[the starting surface] + 2 Si(CH₃)₃(OCH₃) → [the surface without its Zn atom and 2 F] + Zn(OCH₃)₂ + 2 SiF(CH₃)₃", "eV": {"r²SCAN+rVV10": 3.71, "HSE06-D3(BJ)": 3.34, "rev-vdW-DF2": 2.8, "RPBE": 1.43, "ωB97M-V": 3.64}, "agreement": "The 4 methods with dispersion agree on the sign, and span 0.91 eV, or 25% of r²SCAN+rVV10's value. RPBE, without dispersion, has the same sign as r²SCAN+rVV10."}], "notes": ["The energies of leaving and removal are to the vacancy at the atom's own site. Adding the energy of healing gives them once its neighbours have moved."], "states": {"about": "All of these are r²SCAN+rVV10's, unless a key names another method. An atom's number is its place in the cell, and a bonded neighbour is any atom within about 1.3 times the sum of the covalent radii. A slab's gap and edges are those of the whole thin slab at its k-points, surface states and underside included, so they aren't the material's own. Where a molecule has no bound empty level, its LUMO is a state of its box. The dipole is the whole cell's, and is positive where its positive end is on top. Numbers differ from state to state. Positions are those of the reacting atom, its ligands and their bonded neighbours, or of the atoms around a vacancy, with the vacuum along +z.", "each": [{"state": "the starting surface", "formula": "Zn₄₈F₉₆", "bonded_neighbours_Å": {"Zn43": "F87 1.96, F100 2.00, F120 2.00, F97 2.00, F123 2.00"}, "bonds_that_tie_it_to_the_surface_Å": {"Zn43": [1.96, 2.0, 2.0, 2.0, 2.0]}, "bader_charges_e": {"Zn43": 1.52}, "gap_eV": {"r²SCAN+rVV10": 3.79, "HSE06-D3(BJ)": 5.55}, "band_edges_from_the_vacuum_eV": {"r²SCAN+rVV10": {"highest_filled": -8.34, "lowest_empty": -4.55}, "HSE06-D3(BJ)": {"highest_filled": -9.63, "lowest_empty": -4.08}}, "dipole_e_Å": -0.05, "positions_Å": "Zn43 9.98 6.24 13.81; F87 9.83 6.24 11.85; F97 11.22 4.68 13.87; F100 11.22 7.80 13.88; F120 8.77 4.68 14.12; F123 8.77 7.80 14.12"}, {"state": "the surface with 1 OCH₃ on its Zn atom and 1 F fewer", "formula": "Zn₄₈CH₃OF₉₅", "other_starts_relaxed_by_dft_lie_higher_by_eV": [0.0, 0.1], "bonded_neighbours_Å": {"Zn43": "F87 1.96, F97 2.00, F100 2.03, F120 2.04, O144 2.00"}, "bonds_that_tie_it_to_the_surface_Å": {"Zn43": [1.96, 2.0, 2.03, 2.04]}, "ligands'_bonds_to_metal_atoms_Å": ["OCH₃: O144–Zn38 2.16, O144–Zn43 2.00, O144–Zn44 2.00"], "rise_from_its_starting_place_Å": 0.0, "bader_charges_e": {"Zn43": 1.48, "O144": -1.17, "sum over the ligands": -0.6}, "gap_eV": {"r²SCAN+rVV10": 3.81, "HSE06-D3(BJ)": 5.41}, "dipole_e_Å": 0.23}, {"state": "the surface with 2 OCH₃ on its Zn atom and 2 F fewer", "formula": "Zn₄₈C₂H₆O₂F₉₄", "other_starts_relaxed_by_dft_lie_higher_by_eV": [0.15, 0.16, 0.16], "bonded_neighbours_Å": {"Zn43": "F87 1.97, F100 2.05, F97 2.05, O148 2.04, O143 2.04"}, "bonds_that_tie_it_to_the_surface_Å": {"Zn43": [1.97, 2.05, 2.05]}, "ligands'_bonds_to_metal_atoms_Å": ["OCH₃: O143–Zn38 2.14, O143–Zn43 2.04, O143–Zn44 1.99", "OCH₃: O148–Zn36 2.14, O148–Zn42 1.99, O148–Zn43 2.04"], "rise_from_its_starting_place_Å": 0.04, "bader_charges_e": {"Zn43": 1.45, "O143": -1.17, "O148": -1.17, "sum over the ligands": -1.23}, "gap_eV": {"r²SCAN+rVV10": 3.78, "HSE06-D3(BJ)": 5.24}, "band_edges_from_the_vacuum_eV": {"r²SCAN+rVV10": {"highest_filled": -7.82, "lowest_empty": -4.04}, "HSE06-D3(BJ)": {"highest_filled": -8.8, "lowest_empty": -3.56}}, "dipole_e_Å": 0.43, "positions_Å": "Zn36 6.75 4.67 14.00; Zn38 6.75 7.82 13.99; Zn42 9.97 3.16 13.78; Zn43 9.87 6.24 13.85; Zn44 9.97 9.32 13.78; F87 9.74 6.24 11.88; F97 11.25 4.73 13.69; F100 11.25 7.75 13.69; O143 8.82 7.86 14.51; C144 8.90 8.01 15.96; H145 8.19 7.33 16.43; H146 8.63 9.03 16.23; H147 9.92 7.79 16.30; O148 8.83 4.62 14.51; C149 8.91 4.48 15.96; H150 8.62 3.46 16.24; H151 9.93 4.69 16.30; H152 8.21 5.17 16.43"}, {"state": "CH₃OH", "formula": "CH₄O", "bonded_neighbours_Å": {"H1": "O2 0.96"}, "bader_charges_e": {"H1": 0.56, "O2": -1.11}}, {"state": "HF", "formula": "HF", "bonded_neighbours_Å": {"H1": "F2 0.92"}, "bader_charges_e": {"H1": 0.72, "F2": -0.72}}, {"state": "the surface without its Zn atom and 2 F", "formula": "Zn₄₇F₉₄", "other_starts_relaxed_by_dft_lie_higher_by_eV": [0.1, 0.11], "bonded_neighbours_Å": {"F86": "Zn15 1.92, Zn17 1.93", "F96": "Zn42 1.90, Zn22 1.92", "F99": "Zn24 1.90, Zn43 1.91", "F119": "Zn42 1.91, Zn36 1.92", "Zn43": "F128 1.88, F99 1.91, F90 1.99, F124 2.08, F102 2.10", "Zn36": "F131 1.91, F119 1.92, F121 1.96, F118 2.06, F120 2.14", "Zn38": "F128 1.93, F132 1.93, F131 1.95, F123 2.15, F122 2.17, F121 2.22", "Zn22": "F127 1.92, F96 1.92, F97 1.97, F94 2.00, F95 2.18"}, "gap_eV": {"r²SCAN+rVV10": 3.79, "HSE06-D3(BJ)": 5.56}, "dipole_e_Å": 0.13, "positions_Å": "Zn22 13.20 4.50 13.74; Zn36 6.74 4.86 13.82; Zn38 6.72 7.88 14.09; Zn43 10.00 9.27 13.84; F86 9.79 6.23 11.87; F96 11.29 4.52 13.95; F99 11.41 7.98 13.91; F119 8.34 4.06 14.52"}, {"state": "Zn(OCH₃)₂", "formula": "ZnC₂H₆O₂", "bonded_neighbours_Å": {"Zn1": "O7 1.75, O2 1.75"}, "bader_charges_e": {"Zn1": 1.2, "O2": -1.15, "O7": -1.15}, "homo_lumo_gap_eV": {"r²SCAN+rVV10": 4.78, "HSE06-D3(BJ)": 5.8}, "positions_Å": "Zn1 7.87 9.32 7.26; O2 8.37 7.73 7.78; C3 8.06 7.20 9.06; H4 8.47 6.19 9.10; H5 6.98 7.14 9.24; H6 8.52 7.78 9.87; O7 7.32 10.83 6.57; C8 8.05 12.03 6.65; H9 7.46 12.81 6.16; H10 9.02 11.97 6.14; H11 8.23 12.35 7.68"}, {"state": "ZnF₂", "formula": "ZnF₂", "bonded_neighbours_Å": {"Zn1": "F3 1.71, F2 1.71"}, "bader_charges_e": {"Zn1": 1.36, "F3": -0.68}}, {"state": "the surface without its Zn atom and 2 F, with its other metal atoms free to change sites", "formula": "Zn₄₇F₉₄", "other_starts_relaxed_by_dft_lie_higher_by_eV": [0.11], "bonded_neighbours_Å": {"Zn38": "F122 1.93, F86 1.97, F96 2.01, F120 2.03, F131 2.03", "F86": "Zn38 1.97, Zn15 2.03, Zn17 2.03", "F96": "Zn42 1.98, Zn38 2.01, Zn22 2.12", "F120": "Zn24 2.03, Zn43 2.03, Zn38 2.03", "Zn43": "F122 1.93, F90 1.97, F101 2.01, F120 2.03, F123 2.03", "Zn42": "F82 1.96, F96 1.98, F115 2.00, F93 2.01, F131 2.02", "Zn24": "F128 1.94, F127 1.94, F120 2.03, F98 2.03, F99 2.14, F97 2.14", "Zn36": "F119 1.88, F130 1.91, F117 2.01, F118 2.07, F131 2.07"}, "gap_eV": {"r²SCAN+rVV10": 3.79, "HSE06-D3(BJ)": 5.55}, "dipole_e_Å": 0.3}, {"state": "Si(CH₃)₃(OCH₃)", "formula": "SiC₄H₁₂O", "bonded_neighbours_Å": {"Si1": "O14 1.65, C6 1.86, C10 1.87, C2 1.87"}, "bader_charges_e": {"Si1": 3.05, "C10": -0.73, "O14": -1.42}}, {"state": "SiF(CH₃)₃", "formula": "SiC₃H₉F", "bonded_neighbours_Å": {"Si1": "F2 1.61, C11 1.86, C3 1.86, C7 1.86"}, "bader_charges_e": {"Si1": 3.06, "F2": -0.88, "C11": -0.75}}]}, "run_times": ["r²SCAN+rVV10 relaxation in our DFT code, with the learned potential PET-MAD choosing the steps, 13 runs (141 to 152 atoms): 34 to 244 s each on 16 vCPUs (AMD EPYC, Intel Xeon).", "r²SCAN+rVV10 single point in our DFT code, with a search for lower electronic states, 13 runs (141 to 152 atoms): 64 to 334 s each on 16 vCPUs (AMD EPYC, Intel Xeon).", "search for low forms with the learned potential PET-MAD and D3(BJ), 6 runs (141 to 152 atoms): 1,822 to 4,785 s each on 16 vCPUs (AMD EPYC, Intel Xeon).", "search for low forms with the learned potential PET-MAD and D3(BJ), 2 runs (141 to 144 atoms): 1,988 to 2,667 s each on 32 vCPUs (AMD EPYC, Intel Xeon).", "rev-vdW-DF2 single point in our DFT code, with a search for lower electronic states, 5 runs (141 to 152 atoms): 45 to 254 s each on 16 vCPUs (AMD EPYC, Intel Xeon).", "RPBE single point in our DFT code, with a search for lower electronic states, 5 runs (141 to 152 atoms): 33 to 217 s each on 16 vCPUs (AMD EPYC, Intel Xeon).", "HSE06-D3(BJ) single point in our DFT code, with a search for lower electronic states, 2 runs (141 to 144 atoms): 16 to 18 s each on one H200.", "ωB97M-V single point in our DFT code, with a search for lower electronic states, 2 runs (141 to 144 atoms): 42 to 44 s each on one H200.", "HSE06-D3(BJ) single point in our DFT code, with a search for lower electronic states, 2 runs (148 to 152 atoms): 1,257 to 1,440 s each on 16 vCPUs (Intel Xeon).", "a run of our DFT code that needed more memory (148 atoms): 506 s on 16 vCPUs (AMD EPYC).", "ωB97M-V single point in our DFT code, with a search for lower electronic states, 2 runs (141 to 148 atoms): 42 to 60 s each on one H100.", "ωB97M-V single point in our DFT code, with a search for lower electronic states (152 atoms): 1,907 s on 16 vCPUs (Intel Xeon).", "search for a molecule's low forms with the learned potential OrbMol-v2, 6 runs (2 to 18 atoms): 9 to 34 s each on 8 vCPUs (AMD EPYC, Intel Xeon).", "r²SCAN+rVV10 relaxation of a molecule in our DFT code, with the learned potential OrbMol-v2 choosing the steps, 6 runs (2 to 18 atoms): 12 to 41 s each on 16 vCPUs (AMD EPYC).", "r²SCAN+rVV10 single point of a molecule in our DFT code, with a search for lower electronic states, 6 runs (2 to 18 atoms): 30 to 84 s each on 8 vCPUs (AMD EPYC).", "rev-vdW-DF2 single point of a molecule in our DFT code, with a search for lower electronic states, 6 runs (2 to 18 atoms): 16 to 53 s each on 8 vCPUs (AMD EPYC).", "RPBE single point of a molecule in our DFT code, with a search for lower electronic states, 6 runs (2 to 18 atoms): 9 to 28 s each on 8 vCPUs (AMD EPYC).", "HSE06-D3(BJ) single point of a molecule in our DFT code, with a search for lower electronic states, 4 runs (2 to 14 atoms): 19 to 38 s each on 8 vCPUs (AMD EPYC).", "ωB97M-V single point of a molecule in our DFT code, with a search for lower electronic states, 3 runs (2 to 6 atoms): 60 to 80 s each on 8 vCPUs (AMD EPYC).", "HSE06-D3(BJ) single point of a molecule in our DFT code, with a search for lower electronic states, 2 runs (11 to 18 atoms): 10 to 13 s each on one H200.", "ωB97M-V single point of a molecule in our DFT code, with a search for lower electronic states, 3 runs (11 to 18 atoms): 14 to 20 s each on one H200.", "HSE06-D3(BJ) single point in our DFT code, with a search for lower electronic states (141 atoms): 18 s on one H100.", "a run of our DFT code that needed more memory (14 atoms): 55 s on 8 vCPUs (AMD EPYC).", "r²SCAN+rVV10 single point of the bulk crystal in our DFT code, with a search for lower electronic states (6 atoms): 3 s on 16 vCPUs (AMD EPYC).", "rev-vdW-DF2 single point of the bulk crystal in our DFT code, with a search for lower electronic states (6 atoms): 4 s on 16 vCPUs (AMD EPYC).", "RPBE single point of the bulk crystal in our DFT code, with a search for lower electronic states (6 atoms): 3 s on 16 vCPUs (AMD EPYC).", "HSE06-D3(BJ) single point of the bulk crystal in our DFT code, with a search for lower electronic states (6 atoms): 47 s on 16 vCPUs (AMD EPYC).", "ωB97M-V single point of the bulk crystal in our DFT code, with a search for lower electronic states (6 atoms): 15 s on one H200."]}